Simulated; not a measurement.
{"formula": "LiGaTe2", "space_group": "I-42d", "property": "Bader charges", "method": {"name": "r²SCAN+rVV10, with Bader's analysis of the density", "program": "our DFT code", "known_error": "In our tests on over 100 crystals, our DFT code's and VASP's mean charges of an element differed by 0.01 e in the median, and by about 0.3 e at most, in perchlorates, where our DFT code's match a calculation with all the electrons."}, "notes": ["A Bader charge is not an oxidation state: in a salt it's usually smaller, and in an alloy it also counts how the atoms share the space.", "Our own script averages the atoms' charges, and gives any maximum of the density on a bond between two like atoms of a non-metal or metalloid to those atoms.", "The values leave out spin–orbit coupling.", "The remaining notes are on the crystal's structure and ground state.", "The gap in r²SCAN+rVV10 is typically 20 to 30% too narrow, by our tests.", "With spin–orbit coupling a gap in r²SCAN+rVV10 is usually too narrow, so it needn't be nearer the real one than the gap without."], "values": {"mean_charges_e": {"Li": 0.87, "Ga": 0.74, "Te": -0.8}, "mean_basin_volumes_Å3": {"Li": 4.0, "Ga": 17.9, "Te": 48.0}}, "structure": {"cell": {"a": 6.335, "c": 11.754}, "sites": [["Li", "4a", 0, 0, 0], ["Ga", "4b", 0, 0, 0.5], ["Te", "8d", 0.2654, 0.25, 0.125]], "relaxed_in": "r²SCAN+rVV10", "starting_structure": "a calculated one from the Materials Project"}, "ground_state": {"method": "r²SCAN+rVV10", "program": "our DFT code", "energy_above_hull_meV_per_atom": 0, "magnetic_order": "none"}, "run_times": {"this_property": ["Our DFT code, r²SCAN+rVV10 single point with Bader charges (8 atoms, 200 k-points): 29 s on 4 vCPUs (AMD EPYC)."]}}